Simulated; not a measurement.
{"formula": "In2AlAs3", "space_group": "I-4m2", "property": "vacancy", "of": {"defect": "Al vacancy", "charge": 0}, "method": {"name": "r²SCAN+rVV10 supercell, relaxed in a fixed cell", "program": "dft", "known_error": "In 25 pure metals the vacancy's energy was 0.3 eV from the measured one on average and up to 1.1 eV off, and five vacancies other than O's in compounds with a gap were 0.2 to 1.1 eV too low; no alloy or metallic compound was checked, and of magnetic compounds only two oxides, whose O vacancies were 0.3 and 0.9 eV too high."}, "notes": ["It is in a supercell of 60 atoms that repeats every 11.1 Å.", "In the compound the chemical potential of Al is at most its element's, and wherever it is lower, the vacancy costs less by as much.", "This functional tends to spread holes that may really be localised, with a distortion and a deep level, and no starting structure was made to localise a single one.", "Only the neutral defect was calculated, though in a crystal with a gap a charged one may cost less."], "caution": "The crystal's structure or ground state is in some doubt; see the notes after the results.", "structure": {"cell": {"a": 4.196, "c": 17.837}, "sites": [["In", "4e", 0, 0, 0.3374], ["Al", "2a", 0, 0, 0], ["As", "2c", 0, 0.5, 0.25], ["As", "4f", 0, 0.5, 0.5742]], "relaxed_in": "r²SCAN+rVV10", "starting_structure": "a calculated one, made by putting other elements into a structure from the Materials Project or the Crystallography Open Database and relaxing it with the learned potential PET-OMat"}, "values": {"formation_energy_with_its_atom_put_in_its_element_eV": 4.26, "the_same_with_no_atom_moved_eV": 4.56, "element_as": "fcc Al (space group Fm-3m)", "change_of_net_moment_muB": null}, "ground_state": {"method": "r²SCAN+rVV10", "program": "dft", "energy_above_hull_meV_per_atom": 13, "magnetic_order": "none"}, "notes_on_the_results": {"notes": ["Relaxing moves the nearest atoms: 4 As by 0.20 Å inwards on average. The only distance that shortens by 0.4 Å or more, to under 3.6 Å, is As–As, from 3.98 to 3.57 Å.", "It has no moment in this cell, where both spins share an odd number of electrons equally, though a lone vacancy would have at least one unpaired. The crystal's gap in r²SCAN+rVV10 is 0.83 eV, and the vacancy leaves 3.0 holes in the valence band or near it. Electrons or holes crowd the band of so small a cell, and an estimate of that, 0.08 eV, has been taken off the energy.", "A learned potential (PET-OMat) gave DFT its first guess, and found no other low minimum by pushing the atoms around this vacancy. Three further starting structures for DFT had a new bond between two of the vacancy's anions, or one anion moved into the empty site. Those gave no clearly lower form. Also relaxed: the same site from a starting structure with an anion in the empty site, 0.02 eV higher, but 0.05 eV lower without our estimates for crowded bands (its largest move is As's 2.40 Å, its shortest new contact is As–As at 2.48 Å and its highest filled level lies about 0.6 eV above the valence band).", "The remaining notes are on the crystal's structure and ground state.", "At its size, the gap in r²SCAN+rVV10 is typically 20 to 40% too narrow, by our tests, and can be under half the real one."]}, "run_times": {"this_property": ["The learned potential PET-OMat, relaxations of a supercell with a vacancy (59 atoms, 1 defect position): 32 s on 16 vCPUs (AMD EPYC).", "r²SCAN+rVV10 relaxation in a fixed cell, 5 runs (8 k-points): from 45 s (59 atoms, 4 steps) to 1.7 min (59 atoms, 10 steps) on 16 vCPUs (AMD EPYC), summing to 6.1 min.", "r²SCAN+rVV10 single point, 12 runs: from 13 s (6 atoms, 360 k-points) to 2.0 min (59 atoms, 36 k-points) on 16 vCPUs, summing to 12 min.", "r²SCAN+rVV10 single point (6 atoms, 80 k-points): 15 s on 4 vCPUs (AMD EPYC).", "Together these used 5.1 vCPU-hours.", "Its runs, timed or not, include those on the perfect crystal, but not any shared ones behind its element's energy."]}}